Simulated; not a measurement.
{"formula": "Sc3MnGa3Ge2", "space_group": "P-62m", "property": "magnetocrystalline anisotropy and orbital moments", "method": {"name": "r²SCAN with spin–orbit coupling, in the projected form, by second variation, summed by tetrahedra", "program": "dft", "known_error": "On 20 ferromagnetic metals in our tests, given their measured structures and orders, it had the measured easy direction for 16 and the anisotropy constant within a factor of two for 10, but another order can reverse its sign. r²SCAN has no unique form for spins that can tilt. On 60 random magnets with small cells, in the DFT code but with smearing, older PAW data and coarser k-meshes, the spin–orbit part in its multicollinear form, which we trust less, differed from the projected form's by a median of 21%, and had the other sign for 6. In the projected form, second variation came within 10% of self-consistent runs for 56 of the 58 of those that had both."}, "notes": ["The anisotropy is for 0 K, and includes the dipolar energy. We haven't tested the orbital moments against measurements.", "The remaining notes are on the crystal's structure and ground state.", "r²SCAN can give a metal moments that are too large, or that the real one lacks, and can choose the wrong order."], "values": {"anisotropy_constant_MJ_per_m3": 0.12, "anisotropy_energy_meV_per_magnetic_atom": 0.12, "easy_axis": "c", "direction_is_clear_of_the_k_point_error": true, "orbital_moments_μB": {"spins along c": {"Mn": 0.019}, "spins along a": {"Mn": 0.015}}}, "structure": {"cell": {"a": 6.739, "c": 3.965}, "sites": [["Sc", "3f", 0.4153, 0, 0], ["Mn", "1a", 0, 0, 0], ["Ga", "3g", 0.7585, 0, 0.5], ["Ge", "2d", "1/3", "2/3", 0.5]], "relaxed_in": "r²SCAN", "starting_structure": "a calculated one from the Alexandria database"}, "ground_state": {"method": "r²SCAN", "program": "dft", "energy_above_hull_meV_per_atom": 25, "magnetic_order": "antiferromagnetic"}, "notes_on_the_results": {"notes": ["In the calculated order, spins are opposed in all of the Mn–Mn pairs at 3.97 Å. The real crystal's pattern can be another.", "Spin–orbit coupling is added to the collinear state by second variation. In r²SCAN the spin moments within atomic spheres are Sc ±0.06, Mn ±3.05 μB.", "The easy axis is c. Spins at right angles to it, along a, cost 0.117 meV per magnetic atom more, so K = 0.120 MJ/m³, to within about 0.005 from the k-points and how they are summed.", "In meV per magnetic atom, the energy along a less that along c is made of +0.131 from spin–orbit coupling in second variation with smearing, +0.006 from removing the smearing and −0.020 from the dipolar fields between the atoms (without a sample's shape). Half the change in each element's spin–orbit energy is Sc −0.004, Mn +0.086, Ga +0.057, Ge −0.006. That splits what two elements cause together equally between them, and would add up to the first part if second order were exact.", "Orbital moments are means over a site's atoms, projected on orthogonalised (Löwdin) atomic orbitals, in second variation, and positive where parallel to the atom's spin.", "The dipolar part is summed over the spin density of the run without spin–orbit coupling. It leaves out each atom's field on itself, taking an atom to be all the points that lie nearest to it. With touching spheres as the atoms, it would be −0.023 meV per magnetic atom, in place of −0.020.", "In its projected form, r²SCAN sees the spin density only along the direction that is being tested, so a tilt of the spins away from that direction has no exchange field.", "The finest k-mesh has 1,440 points. The directions' energies are summed on it by tetrahedra, which have no smearing but converge more slowly with the k-mesh. The density, the spin and orbital moments and the elements' shares have a Gaussian smearing of 0.1 eV. The PAW data and the cutoff, of 528 eV, are the defaults of the DFT code."]}, "run_times": {"this_property": ["r²SCAN single point (18 atoms, 180 k-points, spin-polarised): 1.9 min on 4 vCPUs (Intel Xeon).", "NumPy and SciPy, dipolar sum over the spin density: 20 s on 4 vCPUs (Intel Xeon).", "r²SCAN single point with force-theorem magnetic anisotropy, continued from the converged state (18 atoms, 180 k-points, 1,440-point k-mesh for the non-self-consistent bands, spin-polarised): 17 min on 4 vCPUs (Intel Xeon).", "Together these used 75 vCPU-minutes."]}}